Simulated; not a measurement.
{"formula": "Y2NbIr4Si3", "space_group": "P-4m2", "property": "Bader charges", "method": {"name": "r²SCAN, with Bader's analysis of the density", "program": "our DFT code", "known_error": "In our tests on over 100 crystals, our DFT code's and VASP's mean charges of an element differed by 0.01 e in the median, and by about 0.3 e at most, in perchlorates, where our DFT code's match a calculation with all the electrons."}, "notes": ["Sites are numbered by element in the order of the structure's list, and are given only where an element's atoms differ by 0.05 e or more.", "A Bader charge is not an oxidation state: in a salt it's usually smaller, and in an alloy it also counts how the atoms share the space.", "Our own script averages the atoms' charges, and gives any maximum of the density on a bond between two like atoms of a non-metal or metalloid to those atoms.", "Electrons between the atoms, as in an electride, count as an atom's unless the density has a maximum there.", "The values leave out spin–orbit coupling."], "structure": {"cell": {"a": 4.085, "c": 10.374}, "sites": [["Y", "2g", 0, 0.5, 0.2633], ["Nb", "1a", 0, 0, 0], ["Ir", "1c", 0.5, 0.5, 0.5], ["Ir", "1d", 0, 0, 0.5], ["Ir", "2g", 0, 0.5, 0.8557], ["Si", "1b", 0.5, 0.5, 0], ["Si", "2g", 0, 0.5, 0.6254]], "relaxed_in": "r²SCAN", "starting_structure": "a calculated one from the Alexandria database"}, "values": {"mean_charges_e": {"Y": 1.81, "Nb": 1.23, "Ir": -1.8, "Si": 0.78}, "charges_of_unlike_sites_e": {"Ir1": -1.53, "Ir2": -1.57, "Ir3": -2.04, "Si1": 0.35, "Si2": 0.99}, "mean_basin_volumes_Å3": {"Y": 14.5, "Nb": 14.0, "Ir": 23.6, "Si": 11.9}}, "ground_state": {"method": "r²SCAN", "program": "our DFT code", "energy_above_hull_meV_per_atom": 7, "magnetic_order": "none"}, "run_times": {"this_property": ["Our DFT code, r²SCAN single point with Bader charges (10 atoms, 486 k-points): 34 s on 4 vCPUs (AMD EPYC)."]}}